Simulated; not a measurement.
{"formula": "K3RuO4F", "space_group": "I4/mcm", "property": "Mössbauer parameters", "of": {"nucleus": "99Ru"}, "method": {"name": "r²SCAN", "program": "dft", "known_error": "In our tests its isomer shifts missed 11 measured ones by 0.06 mm/s on average, of a range of 1.9."}, "notes": ["The parameters are for atoms at rest. Velocities are for the γ ray of 89.4 keV. The coupling is eQVzz, for the excited level's tabulated quadrupole moment Q of +231 mb (Stone, IAEA, INDC(NDS)-0833, 2021).", "The hyperfine field rests on the calculated magnetic order, leaves out its orbital and dipolar parts, which can be as large, and isn't given as a value. In our tests on two oxides, with parallel spins, it was 0.9 and 2.9 times the measured one.", "The isomer shift is against Ru metal, from the density at the nucleus by a straight line that is fitted to the measured shifts of 11 sites. Four of those are complex ions, which we calculated in salts of our own choice. We haven't compared this nucleus's calculated couplings with measured ones.", "The gradients are those of the magnetic state, whose order, uneven filling of the orbitals or slight distortion can give a site a gradient or an asymmetry that the structure's symmetry forbids.", "The gradient at Ru depends on how its open d shell is filled, which spin–orbit coupling, left out here, can change. In our tests on four salts of Fe with nearly degenerate d orbitals, the splittings were mostly 1.6 to 3 times too large.", "The remaining notes are on the crystal's structure and ground state.", "r²SCAN can choose the wrong magnetic order, or give one to a crystal that really has none."], "caution": "The crystal's structure or ground state is in some doubt; see the notes after the results.", "values": {"sites": {"Ru": {"isomer_shift_mm_per_s": 0.47, "quadrupole_coupling_mm_per_s": -0.28, "Vzz_1e21_V_per_m2": -3.63, "asymmetry": 0, "Vzz_axis": "along c", "contact_hyperfine_field_T": null}}}, "structure": {"cell": {"a": 7.222, "c": 11.99}, "sites": [["K", "4a", 0, 0, 0.25], ["K", "8h", 0.1827, 0.6827, 0], ["Ru", "4b", 0, 0.5, 0.25], ["O", "16l", 0.1379, 0.6379, 0.3394], ["F", "4c", 0, 0, 0]], "relaxed_in": "r²SCAN", "starting_structure": "a calculated one from the Open Quantum Materials Database"}, "ground_state": {"method": "r²SCAN", "program": "dft", "energy_above_hull_meV_per_atom": 29, "magnetic_order": "antiferromagnetic"}, "notes_on_the_results": {"notes": ["At Ru the calculation gives a contact hyperfine field of size 28.4 T.", "By Löwdin's projections, Ru's d orbitals hold 6.01 electrons, and dxy + dx²−y² − (dxz + dyz)/2 − dz² is 0.00, with z along the axis of Vzz. These counts move charge from anions to cations, so they compare only between sites with like neighbours, and to about 0.03 electron. A positive imbalance makes Vzz more positive, but uneven p orbitals, which aren't counted, often outweigh it.", "The remaining notes are on the crystal's structure and ground state.", "Without a U, the gap in r²SCAN of a compound with moments on an open d shell can be several times too narrow.", "The ground state leaves out spin–orbit coupling, which is strong on Ru, and can change or remove the moments, and with them the order and any gap."]}, "run_times": {"this_property": ["r²SCAN single point with electric field gradients (18 atoms, 5×5×5 k-mesh, spin-polarised): 55 s on 4 vCPUs (Intel Xeon).", "r²SCAN single point (18 atoms, 5×5×5 k-mesh, spin-polarised): 2.0 min on 4 vCPUs (Intel Xeon).", "Together these used 12 vCPU-minutes."]}}